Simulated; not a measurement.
{"formula": "HfZrMoAu", "space_group": "P4mm", "property": "relaxed structure and formation energy", "method": {"name": "r²SCAN", "program": "our DFT code", "known_error": "On alloys and other crystals with few anions or none in our tests, it missed measured formation enthalpies by 0.05 eV per atom and volumes by 1.5% on average. Its competing phases and elements may have used any of our builds. Put on one zero, their energies agreed within 0.13 meV per atom in nine of ten, but about one magnetic run in fifty ended in another state."}, "notes": ["A learned potential took the relaxation's first steps, and DFT finished it. No distortion of lower symmetry was looked for, except any that an order of spins or orbitals brings, so the crystal may be unstable against one.", "The values with spin–orbit coupling rest on a further run, with no atom moved. All the others leave it out. In our tests on six compounds, our DFT code and VASP differed by 0.01 eV per atom on average in the coupling's effect on the formation energy.", "The hull is built from a list of measured and predicted phases of these elements, in the same method. Most of those were relaxed by a learned potential and then loosely by DFT, which in a few left the potential's cell as it was.", "In our tests the cohesive energies of 22 transition metals missed by 0.4 eV per atom on average, and a compound carries its elements' errors in proportion.", "The states at the Fermi level are averaged over about 0.1 eV.", "Our list of phases has no other structure of this formula, so none was compared."], "structure": {"cell": {"a": 3.398, "c": 6.566}, "sites": [["Hf", "1a", 0, 0, 0], ["Zr", "1a", 0, 0, 0.4703], ["Mo", "1b", 0.5, 0.5, 0.2333], ["Au", "1b", 0.5, 0.5, 0.7394]], "relaxed_in": "r²SCAN", "before_relaxation": {"source": "a calculated one from the Alexandria database", "space_group": "P4mm", "cell": {"a": 3.416, "c": 6.577}, "sites": [["Hf", "1a", 0, 0, 0], ["Zr", "1a", 0, 0, 0.4703], ["Mo", "1b", 0.5, 0.5, 0.2328], ["Au", "1b", 0.5, 0.5, 0.7404]]}}, "values": {"formation_energy_eV_per_atom": -0.373, "energy_above_hull_meV_per_atom": 12, "cohesive_energy_eV_per_atom": 5.65, "band_gap_eV": 0.0, "states_at_fermi_level_per_eV_per_atom": 0.73, "unenhanced_sommerfeld_coefficient_mJ_per_K2_per_mol_of_atoms": 1.73, "density_g_per_cm3": 12.32, "volume_Å3_per_atom": 18.96, "magnetic_order": "none", "formation_energy_with_spin_orbit_eV_per_atom": -0.391, "band_gap_with_spin_orbit_eV": 0.0, "states_at_fermi_level_with_spin_orbit_per_eV_per_atom": 0.74, "dimensions_of_bonding": 3, "is_polar": true, "nearest_neighbours_Å": {"Hf–Mo": 2.85, "Zr–Mo": 2.86, "Hf–Au": 2.95}, "neighbours": {"Hf": "4 Mo at 2.85 Å, 4 Au at 2.95 Å, 2 Zr at 3.09 and 3.48 Å and 4 Hf at 3.40 Å", "Zr": "4 Mo at 2.86 Å, 4 Au at 2.98 Å, 2 Hf at 3.09 and 3.48 Å and 4 Zr at 3.40 Å", "Mo": "4 Hf at 2.85 Å, 4 Zr at 2.86 Å and 2 Au at 3.24 and 3.32 Å", "Au": "4 Hf at 2.95 Å, 4 Zr at 2.98 Å, 2 Mo at 3.24 and 3.32 Å and 4 Au at 3.40 Å"}, "shortest_distances_of_other_pairs_Å": {"Mo–Mo": 3.4}, "lowest_mixture_of_other_formulas": [{"formula": "HfMo2", "space_group": "Fd-3m", "share_of_atoms": 0.375, "formation_energy_eV_per_atom": -0.166, "structure_is_from": "the Materials Project"}, {"formula": "HfZrAu", "space_group": "I4mm", "share_of_atoms": 0.375, "formation_energy_eV_per_atom": -0.462, "structure_is_from": "OQMD"}, {"formula": "ZrAu", "space_group": "P4/nmm", "share_of_atoms": 0.25, "formation_energy_eV_per_atom": -0.599, "structure_is_by_analogy": true}], "energy_above_that_mixture_meV_per_atom": 12}, "notes_on_the_results": {"notes": ["The formation energy is relative to hcp Hf, ω-Zr (lower in r²SCAN than its usual form), bcc Mo and fcc Au.", "The relaxed crystal is itself among the listed phases, one from Alexandria.", "No lower state came from starting with parallel or opposed spins."]}, "run_times": {"relaxation_and_ground_state": ["The learned potential PET-MAD, first guess at the structure, which DFT may not use (4 atoms): 15 s on 4 vCPUs (AMD EPYC).", "Our DFT code, r²SCAN single point, 16 runs: from 7 s (4 atoms, 512 k-points, light settings) to 33 s (8 atoms, 256 k-points, spin-polarised, light settings) on 4 vCPUs (AMD EPYC), summing to 4.5 min.", "Our DFT code, r²SCAN relaxation (4 atoms, 486 k-points, 5 steps): 14 s on 4 vCPUs (AMD EPYC).", "Our DFT code, r²SCAN relaxation (4 atoms, 2,744 k-points, 4 steps): 15 s on 16 vCPUs (AMD EPYC).", "Our DFT code, r²SCAN single point with band energies (4 atoms, 576 k-points, bands at 270 k-points): 22 s on 4 vCPUs (AMD EPYC).", "Our DFT code, r²SCAN single point with density of states (4 atoms, 1,728 k-points): 23 s on 4 vCPUs (AMD EPYC).", "Our DFT code, r²SCAN+SOC single point with density of states (4 atoms, 1,728 k-points): 20 s on 16 vCPUs (AMD EPYC).", "Together these used 32 vCPU-minutes."]}}